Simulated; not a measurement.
{"material": "amorphous Al₅₆Y₂₅Sc₁₀Si₉ oxide", "family": "silicate, aluminate and oxynitride glasses", "design": {"Al": 56, "Mg": 0, "Sr": 0, "La": 0, "Y": 25, "Sc": 10, "Ta": 0, "Ti": 0, "nitrogen": 0}, "nominal_atomic_percent": {"Al": 22.0, "Y": 9.82, "Sc": 3.93, "Si": 3.54, "O": 60.71}, "method": "A learned potential (a NEP fitted to r²SCAN) cooled 16 melts of about 401 atoms from 3360 K at 7 K/ps in LAMMPS. Anions were kept from pairing in the melts, and any percentage of N in the name is of the anions. The densities and neighbours are the potential's, at 300 K, over the 16 that stayed amorphous. The mean coordination counts the anions around a cation, which lie within 2.4 Å of Al, 2.75 Å of Sc, 2.1 Å of Si and 3 Å of Y. The neighbours are counted in the same way. The rest are means over small cells, which the potential quenched faster. r²SCAN in the DFT code relaxed the atoms without spin, in a cell whose volume the potential had set, and HSE06 was run on the result. A gap lies between a cell's highest filled and lowest empty levels at Γ, so tail and defect states count. The formation energy is from the elements' crystals and O₂ and N₂ molecules, with no correction. The quench is many orders of magnitude faster than any real melt's, and the glass has no hydrogen or pores, so a deposited film may be denser or lighter. This composition may crystallise or unmix when it is really melted.", "check_against_measurements": {"summary": "This method's density was compared with 56 measurements on bulk silicate, aluminate and oxynitride glasses, of which 23 were new after the potential's last refit. It was 4% low on average and 11% low at worst, in the only glass with Ta, and a change between two glasses was off by 3.7% (root mean square). Only one glass had Ti, and every one with nitrogen also had Mg, Sr, Sc, Y or La. The number density is the same quantity over the known mean mass, so it has the same errors. No deposited film was compared, and nor was any gap, formation energy or coordination number.", "properties": {"density": {"bar": "met", "least_change_taken_as_resolved": "8%"}, "number density": {"bar": "met", "least_change_taken_as_resolved": "8%"}}}, "density_g_per_cm3": {"mean": 3.613, "standard_error": 0.012}, "atoms_per_nm3": {"mean": 80.158, "standard_error": 0.236}, "mean_coordination": {"mean": 5.031, "standard_error": 0.016}, "formation_energy_ev_per_atom": {"mean": -3.336, "standard_error": 0.008}, "r2scan_gap_ev": {"mean": 4.291, "standard_error": 0.074}, "hse06_gap_ev": {"mean": 5.347, "standard_error": 0.07}, "each_glass_density_g_per_cm3": [3.636, 3.619, 3.538, 3.648, 3.567, 3.6, 3.712, 3.648, 3.606, 3.568, 3.531, 3.626, 3.647, 3.629, 3.635, 3.601], "neighbours": {"Al": {"O": {"number": 4.338, "distance_angstrom": 1.81}}, "Sc": {"O": {"number": 5.75, "distance_angstrom": 2.161}}, "Si": {"O": {"number": 4.004, "distance_angstrom": 1.636}}, "Y": {"O": {"number": 6.663, "distance_angstrom": 2.376}}}, "small_cells": {"asked": 6, "relaxed": 6, "with_hse06": 6, "whose_relaxation_ended_early": 0, "with_crystalline_order": 0}, "run_times": ["a learned potential's quench at 7 K/ps in LAMMPS, 4 melts to a run, 4 runs (397 to 402 atoms): 3,207 to 5,267 s each on 4 vCPUs (AMD EPYC, Intel Xeon).", "a learned potential's quench of 6 small cells in LAMMPS (79 atoms): 273 s on 4 vCPUs (AMD EPYC).", "r²SCAN relaxation, 6 runs (79 to 81 atoms): 21 to 65 s each on 16 vCPUs (AMD EPYC, Intel Xeon).", "r²SCAN single point, 6 runs (79 to 81 atoms): 6 to 13 s each on 16 vCPUs (AMD EPYC).", "HSE06 single point, 6 runs (79 to 81 atoms): 13 to 37 s each on 16 vCPUs (AMD EPYC, Intel Xeon)."]}